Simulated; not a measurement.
{"formula": "NaBeScTe3", "space_group": "Cmcm", "property": "refractive index and optical absorption", "method": {"name": "r²SCAN with spin–orbit coupling, by independent particles, with the shift that would give HSE06's gap without the coupling, and without excitons, local fields or phonons", "program": "dft", "known_error": "In our tests it missed 15 measured gaps of compounds of Tl, Pb or Bi by 0.4 eV on average, mostly too low, and eight refractive indices were 4% too high."}, "notes": ["Each transition is smeared by 0.1 eV, which limits how well an onset is placed.", "The onsets share the error of HSE06's gap. In our tests on 150 semiconductors to which it gave 1 to 4 eV, HSE06 missed the measured gap by 0.3 eV on average, and was up to about 1 eV too narrow in ionic ones.", "The remaining notes are on the crystal's structure and ground state.", "Without spin–orbit coupling, a narrow gap in r²SCAN+rVV10 of a compound of Sb, Te, Hg or Tl can be too wide as well as too narrow.", "With spin–orbit coupling a gap in r²SCAN+rVV10 is usually too narrow, so it needn't be nearer the real one than the gap without."], "structure": {"cell": {"a": 4.071, "b": 14.332, "c": 11.04}, "sites": [["Na", "4c", 0, 0.2438, 0.25], ["Be", "4c", 0, 0.5316, 0.25], ["Sc", "4a", 0, 0, 0], ["Te", "4c", 0, 0.9252, 0.25], ["Te", "8f", 0, 0.367, 0.5706]], "relaxed_in": "r²SCAN+rVV10", "starting_structure": "a calculated one from the Open Quantum Materials Database"}, "values": {"refractive_index_at_long_wavelengths": 2.81, "electronic_permittivity": 7.89, "refractive_index_at_589_nm": 3.27, "refractive_index_at_589_nm_by_polarisation": {"along a": 3.36, "along b": 2.94, "along c": 3.57}, "birefringence_at_long_wavelengths": 0.312, "birefringence_at_589_nm": 0.627, "abbe_number": null, "onset_of_direct_absorption_at_1_per_μm_eV": 1.45, "onset_above_band_gap_eV": 0.17, "onset_of_direct_absorption_at_10_per_μm_eV": 2.07, "direct_absorption_at_589_nm_per_μm": 11, "efficiency_of_an_ideal_solar_cell_0.5_μm_thick_by_direct_absorption_percent": 27.7}, "ground_state": {"method": "r²SCAN+rVV10", "program": "dft", "energy_above_hull_meV_per_atom": 61, "magnetic_order": "none"}, "notes_on_the_results": {"notes": ["Every transition is moved up by 0.44 eV, which without the coupling would make the least direct gap 1.66 eV, as in HSE06. The coupling narrows r²SCAN's least direct gap by 0.29 eV, to 0.93 eV, which the shift makes 1.37 eV. It narrows r²SCAN's band gap by 0.25 eV, and the same change turns the 1.53 eV in HSE06 into 1.28 eV.", "Some polarisation reaches 1 per μm at 1.38 eV, and at 1.90 eV all of them do, a spread of 0.52 eV. By axis, it is first reached at 1.38 eV along a, 1.76 eV along b and 1.90 eV along c.", "Up to 8 eV, the mean ε₂, smoothed by 0.1 eV, has peaks of 8.1 at 4.1 eV and 9.7 at 5.8 eV.", "Light of 589 nm lies above the direct gap, so the index there is the real part of a complex one, which we haven't tested and which can change fast with the wavelength. The mean index doesn't rise from 656 nm to 486, where it is 3.28 and 3.15, so it has no Abbe number.", "Sunlight (AM1.5G) offers 36.3 mA/cm² above the band gap of 1.28 eV, of which a film 500 nm thick on a mirror, with no reflection at its front, absorbs 30.7 by direct transitions. With only the radiative loss of a perfect absorber with that gap, a film's efficiency would be 27.7%.", "Without the coupling, by the same functional and shift, absorption would reach 1 per μm at 1.66 eV, which is 0.13 eV above its band gap of 1.53 eV; the spread between polarisations would be 0.48 eV; at 589 nm the absorption would be 8.1 per μm and the index 3.29; a film's efficiency would be 26.3%."]}, "run_times": {"this_property": ["r²SCAN single point, 2 runs (12 atoms): 10 s (40 k-points) and 26 s (144 k-points) on 4 vCPUs (Intel Xeon).", "r²SCAN single point with band energies, 2 runs (12 atoms, 40 k-points): 9 s (bands at 8 k-points) and 19 s (bands at 52 k-points) on 4 vCPUs (AMD EPYC).", "HSE06 single point with band energies (12 atoms, 81 k-points, bands at 5 k-points): 55 s on 16 vCPUs (Intel Xeon).", "r²SCAN+SOC single point with band energies (12 atoms, 40 k-points, with a search for the band edges over many further k-points): 15 s on 16 vCPUs (Intel Xeon).", "r²SCAN+SOC single point with independent-particle optics (12 atoms, 96 k-points, 2,592-point k-mesh for the optics, 276 bands): 22 min on 16 vCPUs (Intel Xeon).", "r²SCAN single point with independent-particle optics (12 atoms, 96 k-points, 2,592-point k-mesh for the optics, 138 bands): 88 s on 16 vCPUs (Intel Xeon).", "r²SCAN single point with independent-particle optics (12 atoms, 81 k-points, 138 bands, k·p interpolation between the k-points): 99 s on 4 vCPUs (Intel Xeon).", "Together these used 6.7 vCPU-hours."]}}